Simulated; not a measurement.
{"formula": "Rb2KHg2Cl7", "space_group": "I4/mmm", "property": "relaxed structure and formation energy", "method": {"name": "r²SCAN+rVV10", "program": "dft"}, "notes": ["A learned potential took the relaxation's first steps, and DFT finished it. No distortion of lower symmetry was looked for, except any that an order of spins or orbitals brings, so the crystal may be unstable against one.", "The values with spin–orbit coupling rest on a further run, with no atom moved. All the others leave it out.", "The hull is built from a list of measured and predicted phases of these elements, in the same method. Most of those were relaxed by a learned potential and then loosely by DFT, which in a few left the potential's cell as it was.", "A label such as Cl1 counts that element's sites, in the structure's order.", "The formation energy is relative to bcc Rb, bcc K, solid Hg and Cl₂ molecules.", "Our list of phases has no other structure of this formula, so none was compared."], "caution": "Some of these results are doubtful; see the notes after them.", "values": {"formation_energy_eV_per_atom": -1.563, "energy_above_hull_meV_per_atom": 47, "cohesive_energy_eV_per_atom": 2.67, "band_gap_eV": 0.95, "gap_is_direct": false, "least_direct_gap_eV": 2.2, "density_g_per_cm3": 3.95, "volume_Å3_per_atom": 30.11, "magnetic_order": "none", "formation_energy_with_spin_orbit_eV_per_atom": -1.558, "band_gap_with_spin_orbit_eV": 0.89, "least_direct_gap_with_spin_orbit_eV": 2.16, "dimensions_of_bonding": 3, "is_polar": false, "nearest_neighbours_Å": {"Hg–Cl": 2.57, "Rb–Cl": 3.22, "K–Cl": 3.58}, "neighbours": {"Rb": "9 Cl (1 at 3.22, 4 at 3.42 and 4 at 3.77 Å)", "K": "12 Cl (8 at 3.58 and 4 at 3.72 Å) [KCl₁₂ cuboctahedron]", "Hg": "6 Cl (1 at 2.57, 4 at 2.64 and 1 at 2.65 Å) [HgCl₆ octahedron, angles 85 to 95°]", "Cl1": "2 Hg at 2.65 Å (180° apart) and 4 K at 3.72 Å", "Cl2": "1 Hg at 2.57 Å and 5 Rb (1 at 3.22 and 4 at 3.77 Å)", "Cl3": "2 Hg at 2.64 Å (170° apart), 2 Rb at 3.42 Å and 2 K at 3.58 Å"}, "lowest_mixture_of_other_formulas": [{"formula": "RbHgCl3", "space_group": "Pnma", "share_of_atoms": 0.694, "formation_energy_eV_per_atom": -1.474, "structure_is_by_analogy": true}, {"formula": "K4HgCl6", "space_group": "R-3c", "share_of_atoms": 0.204, "formation_energy_eV_per_atom": -1.914, "structure_is_by_analogy": true}, {"formula": "Rb3KHgCl6", "space_group": "R-3c", "share_of_atoms": 0.102, "formation_energy_eV_per_atom": -1.933, "structure_is_by_analogy": true}], "energy_above_that_mixture_meV_per_atom": 47}, "structure": {"cell": {"a": 5.263, "c": 26.087}, "sites": [["Rb", "4e", 0, 0, 0.1766], ["K", "2a", 0, 0, 0], ["Hg", "4e", 0, 0, 0.3984], ["Cl", "2b", 0, 0, 0.5], ["Cl", "4e", 0, 0, 0.3], ["Cl", "8g", 0, 0.5, 0.0931]], "relaxed_in": "r²SCAN+rVV10", "before_relaxation": {"source": "a calculated one from the Alexandria database", "space_group": "I4/mmm", "cell": {"a": 5.404, "c": 26.518}, "sites": [["Rb", "4e", 0, 0, 0.1769], ["K", "2a", 0, 0, 0], ["Hg", "4e", 0, 0, 0.3989], ["Cl", "2b", 0, 0, 0.5], ["Cl", "4e", 0, 0, 0.3011], ["Cl", "8g", 0, 0.5, 0.0943]]}}, "notes_on_the_results": {"notes": ["Through its 6 Cl, Hg shares corners with 5 Hg (Hg–Cl–Hg 170 to 180°). That count leaves out Rb and K.", "No moments survive from a start with parallel spins.", "The band gap is indirect, from the zone-boundary point k = (0.5, 0.5, 0) to Γ. The least direct gap lies at Γ. Here k is in the reciprocal axes of the conventional cell.", "At its size, the gap in r²SCAN+rVV10 is typically 20 to 40% too narrow, by our tests, and can be under half the real one."], "on_the_method": {"known_error": "On compounds with a large volume per atom in our tests, it missed measured formation enthalpies by 0.06 eV per atom and volumes by 1.7% on average. Its competing phases and elements may have used any of our builds. Put on one zero, their energies agreed within 0.13 meV per atom in nine of ten, but about one magnetic run in fifty ended in another state."}}, "run_times": {"relaxation_and_ground_state": ["The learned potential PET-MAD, first guess at the structure, which DFT may not use (12 atoms): 10 s on 4 vCPUs (AMD EPYC).", "r²SCAN+rVV10 single point, 3 runs (12 atoms): from 19 s (25 k-points, spin-polarised) to 22 s (100 k-points) on 4 vCPUs (Intel Xeon), summing to 61 s.", "r²SCAN+rVV10 relaxation (12 atoms, 25 k-points, 6 steps): 26 s on 4 vCPUs (Intel Xeon).", "r²SCAN+rVV10 single point with band energies (12 atoms, 72 k-points, bands at 56 k-points): 13 s on 16 vCPUs (Intel Xeon).", "r²SCAN+rVV10 single point with band energies (12 atoms, 72 k-points, bands at 16 k-points): 26 s on 4 vCPUs (Intel Xeon).", "r²SCAN+rVV10+SOC single point with band energies (12 atoms, 49 k-points, bands at 7 k-points): 6 s on 16 vCPUs (AMD EPYC).", "Together these used 13 vCPU-minutes."]}}